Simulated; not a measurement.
{"fragment": "SiCl2I", "formula": "SiCl2I", "face": "Mo₃Si(110)", "about": "Part of a network of reactions for the thermal atomic layer deposition of Mo3Si on itself. The slab was cut from the crystal at rev-vdW-DF2's lattice (a = 4.891 Å), and is 6.7 Å thick, with its lowest 44% of atoms held and Si outermost. In rev-vdW-DF2 it had the lowest surface energy of 15 endings of 5 low-index faces that aren't polar, each in its smallest cell, at chemical potentials midway between those of the film's equilibria with its two neighbouring solids. In rev-vdW-DF2's tests of this slab with Cl, CO and an adatom, a finer k-mesh than the energies' moved an energy of adsorption by up to 0.008 eV (0.5%), a wider cell (where the site was the same) by 0.005 eV (0.3%), and more held layers by 0.05 eV (3.1%), where the percentages are of those energies' mean size.", "method": "Plane-wave PAW DFT. rev-vdW-DF2 made the structures and vibrations, from starts that learned potentials proposed, and r²SCAN+rVV10, optB88-vdW and RPBE are single points on those structures. optB88-vdW is close kin to rev-vdW-DF2, so their agreement shows little, and RPBE has no dispersion, so it binds large fragments too weakly. A star marks what is adsorbed. Each fragment is alone in its cell on a clean face, where a film that grows is crowded and rough. Energies are electronic, with no zero-point energy unless they say so. The slab is Mo48Si24, with its lowest 32 atoms held, in a cell of 1.35 nm² by 22.5 Å, with a dipole correction. Its k-mesh is 2×2 shifted for structures and 3×3 shifted for energies, which are extrapolated from a Gaussian smearing of 0.2 eV. Each energy had a search for lower electronic states. rev-vdW-DF2's also tested for a magnet, and the other methods have spin only where it found one. Free molecules and solids were relaxed in rev-vdW-DF2 too, in cells and meshes of their own, and each method has one cutoff for them and the slab. Atoms count as bonded within 1.22 times the sum of their covalent radii plus 0.1 Å, and hollows of different stacking aren't told apart. Wavenumbers are with the slab held still, so by the reduced mass the stretch of a bond to one of its atoms is too low, by up to about half where that atom is much the lighter.", "search": "The learned potential PET-MAD relaxed 112 starts, which were made by docking it at random sites. It then tried 64 changes to the lowest. Another learned potential relaxed 144 more starts. DFT relaxed 5 of the proposed structures.", "known_errors": ["Against 9 binding energies of H, O and small molecules on Ru, Rh and Ir, derived from measurements, the mean absolute error was 0.33 eV (29% of the mean size) in rev-vdW-DF2, 0.49 (43%) in r²SCAN+rVV10, 0.33 (29%) in optB88-vdW and 0.29 (25%) in RPBE. In rev-vdW-DF2, all of them were too strong. RPBE's error is mostly that of NH₃ and two alkanes, which it binds too weakly or not at all. In rev-vdW-DF2, 7 differences between them of over 0.2 eV (0.61 on average) were 25% off, and 100% had the right sign. So rev-vdW-DF2 missed our pass mark (0.2 eV and 25%, with differences under 50% off and 85% right in sign). Trends between faces are barely tested. No measured case had a halogen, a precursor or a large ligand, or was on Mo or a compound.", "A random 75 early fragments were searched again, about three times as hard and from another seed. In rev-vdW-DF2 that found a state over 0.1 eV lower (3% of a mean formation energy) in 6 of them, by at most 0.8 eV. The larger ones among them had had about 50 to 65 starts on PET-MAD, where later ones have 112."], "first_starts_that_became_something_else_on_PET-MAD": {"SiCl2* + I*": 48, "SiClI* + Cl*": 3, "SiCl* + Cl* + I*": 1}, "formation_energy_eV": {"reaction": "2 HCl(g) + SiH4(g) + HI(g) → SiCl2I* + 3.5 H2(g)", "rev-vdW-DF2": -4.01, "r²SCAN+rVV10": -4.0, "optB88-vdW": -4.06, "RPBE": -2.67, "range": "1.39 eV, 38% of their mean size (0.06 eV without RPBE)", "signs": "agree"}, "in_rev-vdW-DF2": {"bonded": "Cl to 1 Mo; Si to 1 Mo and 1 Si; I to 1 Mo", "bonds_to_the_slab_Å": {"Cl1–Mo(s)": [2.74], "Si2–Mo(s)": [2.45], "Si2–Si(s)": [2.91], "I4–Mo(s)": [3.0]}, "own_bonds_Å": {"Cl1–Si2": 2.23, "Si2–Cl3": 2.08, "Si2–I4": 2.72}, "bader_charge_e": -0.43, "bader_charges_e": {"Cl1": -0.69, "Si2": 1.32, "Cl3": -0.72, "I4": -0.34}, "work_function_eV": {"clean": 4.7, "with_it": 4.93}, "d_band_centre_of_the_bonded_atoms_when_clean_eV": -0.28, "largest_move_of_a_slab_atom_Å": 0.13, "wavenumbers_cm-1": "38 44 57 83 89 112 131 153 194 247 358 506", "poses_and_their_eV_above_it_on_the_structures_mesh": [["Cl to 1 Mo; Si to 1 Mo and 1 Si; I to 1 Mo", 0.0], ["Si to 1 Mo; I to 1 Mo", 0.02], ["Cl to 1 Mo; Si to 1 Mo", 0.23]], "structure_Å": "Cl1 0.00 0.00 2.24; Si2 -2.19 -0.10 1.87; Cl3 -2.80 -1.15 3.56; I4 -3.02 2.43 2.46; Mo(s) 0.37 -0.21 -0.47; Mo(s) -2.74 -0.43 -0.50; Si(s) -1.22 1.77 -0.13; Mo(s) -3.59 2.61 -0.48"}, "run_times": ["a search for a fragment's poses with the learned potential PET-MAD (76 atoms): 607 s on 16 vCPUs (AMD EPYC).", "relaxations with a learned potential, and not DFT (76 atoms): 18 s on one shared H100.", "rev-vdW-DF2 relaxation of a slab, 6 runs (72 to 76 atoms): 31 to 129 s each on 16 vCPUs (AMD EPYC).", "rev-vdW-DF2 single point on a slab, with a search for lower electronic states, 4 runs (72 to 76 atoms): 19 to 352 s each on 16 vCPUs (AMD EPYC).", "r²SCAN+rVV10 single point on a slab, with a search for lower electronic states, 2 runs (72 to 76 atoms): 95 to 189 s each on 16 vCPUs (AMD EPYC).", "optB88-vdW single point on a slab, with a search for lower electronic states, 2 runs (72 to 76 atoms): 30 to 75 s each on 16 vCPUs (AMD EPYC).", "RPBE single point on a slab, with a search for lower electronic states, 2 runs (72 to 76 atoms): 39 to 49 s each on 16 vCPUs (AMD EPYC).", "rev-vdW-DF2 force constants of an adsorbate by finite differences in the DFT code (76 atoms): 830 s on 16 vCPUs (Intel Xeon)."]}